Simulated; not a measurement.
{"material": "amorphous SnO₂ on monolayer WS₂", "family": "amorphous insulators on monolayer channels", "design": {"channel": "WS2", "host": "Sn", "guest": null, "share": 0.3, "nitrogen": 0}, "what": "one periodic stack of amorphous SnO₂ and monolayer WS₂, with two interfaces", "formula": "Sn40W12H8O84S24", "method": "A stack is periodic, with one perfect trigonal prismatic sheet of 12 formula units between the two faces of a film of the insulator. The film was melted and quenched alone by the learned potential PET-MAD, with every mass set to 25 u, and four hydrogens on each face, which extra anions balance (two H₂O in an oxide). Restraints kept it within 21 Å, the anions apart, and each hydrogen on an anion near its face. That potential, with D3's dispersion, laid the sheet on the film and set the stack's height. Then r²SCAN+rVV10 relaxed its atoms for up to about eight steps at Γ, and r²SCAN at one other k-point lined up the sheet and the film's middle by the potentials at their atoms. The insulator's edges are medians over 6 cells of the glass alone, which PET-MAD quenched and r²SCAN relaxed. They are from PBE0 with 1/ε∞ of exact exchange, in one snapshot of PET-MAD's zero-point and 300 K vibrations. The sheet is cut from the 2H crystal, as r²SCAN+rVV10 relaxes that. Its edges are the free sheet's in HSE06, each moved as spin–orbit coupling moves r²SCAN's. The code is our DFT code, but for the crystal, the spin–orbit shifts and the glass's ε∞, which are VASP's.", "check_against_measurements": {"summary": "This method failed its check, against 20 barriers for holes by photoemission on MoS₂ and WS₂ of one or more layers. A change of insulator was 1.31 eV off (root mean square), where 0.5 was allowed and predicting no change gives 1.28. The values were 1.0 eV off, and the worst, one each of TiO₂ and ZnO, 2.5 eV. Three changes of channel on silica were 0.95 eV off, against 0.57. Six conduction edges by internal photoemission were from 0.4 eV too low to 1.4 eV too high. These figures are from before hydrogen was tethered to the anions in the melt. The channel's gap, which the barrier for electrons subtracts, is unchecked, as are the density, the permittivity and the bonds.", "properties": {}}, "caveats": ["The barriers rest on the dipoles of the film's faces, which the potential and the assumed amount of hydrogen set, and the standard errors leave that out. The potential feels no long-range field, and nothing keeps a film unpolarised. So a stack's barriers are for the film's middle, between faces whose own can differ by 2 eV. An insulator that is grown on a sheet may meet it quite differently, and its screening of the sheet's gap isn't included.", "A stack has a gap if r²SCAN gives it over 0.3 eV at its one k-point. The others are averaged in, and the mean is unsound if they are the majority.", "By our own rule, a cell is partly crystallised if its cations' strongest Bragg peak is over half a perfect crystal's. Glassy ones have 0.15 to 0.4 of it, and some lie between.", "The hybrid's gaps of these glasses can miss those of real films by about 2 eV either way. Silica's is 9.9 eV against a measured 8.9 (Afanas'ev and Stesmans, 2000).", "The quick quench leaves defects in some films, such as molecules of water, or silicon with under four anions."], "this_stack": {"electron_barrier_ev": -1.972, "hole_barrier_ev": 2.771, "r2scan_gap_at_one_k_point_ev": 0.68}, "mean_of_all_stacks": {"electron_barrier_ev": -2.174, "hole_barrier_ev": 2.972, "percent_with_a_gap": 56.25}, "partly_crystallised": false, "strongest_bragg_peak_of_the_cations": 0.228, "closest_pair_across_without_hydrogen": {"atoms": "S–O", "angstrom": 2.69}, "hydrogens_on_no_anion": 0, "oxygens_with_two_or_more_hydrogens": 1, "quench_ps": 15.3, "structure_from_learned_potential": {"lattice_angstrom": [[10.97, 0.0, 0.0], [-5.485, 9.5, 0.0], [0.0, 0.0, 26.232]], "sites_fractional": [["W", 0.181, 0.6536, 0.0549], ["S", 0.8461, 0.3174, 0.9954], ["S", 0.8487, 0.3224, 0.1144], ["W", 0.3474, 0.9851, 0.057], ["S", 0.0152, 0.6548, 0.9946], ["S", 0.0125, 0.6529, 0.1131], ["W", 0.1816, 0.1542, 0.0565], ["S", 0.8475, 0.8204, 0.9955], ["S", 0.8476, 0.8189, 0.1148], ["W", 0.3477, 0.4863, 0.056], ["S", 0.0158, 0.1528, 0.9962], ["S", 0.0145, 0.1544, 0.1155], ["W", 0.5145, 0.8194, 0.0556], ["S", 0.182, 0.4867, 0.9957], ["S", 0.18, 0.4873, 0.1145], ["W", 0.5146, 0.3196, 0.0563], ["S", 0.1835, 0.9893, 0.997], ["S", 0.1795, 0.9853, 0.1158], ["W", 0.6814, 0.653, 0.0551], ["S", 0.3479, 0.3194, 0.9969], ["S", 0.3491, 0.3216, 0.116], ["W", 0.8483, 0.9868, 0.0559], ["S", 0.5136, 0.6524, 0.9959], ["S", 0.5156, 0.6531, 0.1148], ["W", 0.6819, 0.1521, 0.0564], ["S", 0.3486, 0.8213, 0.9963], ["S", 0.3475, 0.8175, 0.1153], ["W", 0.8477, 0.4865, 0.0539], ["S", 0.5141, 0.15, 0.9986], ["S", 0.5153, 0.1537, 0.1164], ["W", 0.014, 0.8204, 0.0549], ["S", 0.6786, 0.4846, 0.9954], ["S", 0.6845, 0.4877, 0.1139], ["W", 0.0141, 0.3194, 0.0552], ["S", 0.6812, 0.9865, 0.9965], ["S", 0.6811, 0.9853, 0.1158], ["Sn", 0.6049, 0.4557, 0.5746], ["O", 0.1108, 0.4935, 0.3923], ["O", 0.6338, 0.5911, 0.3028], ["O", 0.5457, 0.0498, 0.3452], ["O", 0.1338, 0.7866, 0.5328], ["O", 0.9253, 0.2794, 0.451], ["O", 0.0014, 0.4068, 0.7802], ["Sn", 0.3104, 0.3023, 0.3604], ["Sn", 0.9124, 0.5068, 0.613], ["O", 0.2268, 0.2228, 0.7203], ["Sn", 0.5239, 0.1588, 0.6295], ["Sn", 0.5344, 0.9071, 0.8254], ["Sn", 0.5946, 0.7608, 0.4998], ["O", 0.8151, 0.93, 0.6597], ["O", 0.2272, 0.593, 0.4809], ["O", 0.3922, 0.2013, 0.8018], ["O", 0.6421, 0.0766, 0.6432], ["O", 0.9485, 0.6057, 0.4479], ["O", 0.4339, 0.2286, 0.3816], ["Sn", 0.5053, 0.2053, 0.3153], ["Sn", 0.2417, 0.681, 0.5493], ["O", 0.1769, 0.7177, 0.62], ["O", 0.8816, 0.5476, 0.3235], ["O", 0.7632, 0.9817, 0.2785], ["Sn", 0.3524, 0.1133, 0.8735], ["O", 0.9259, 0.8453, 0.8585], ["O", 0.5066, 0.0697, 0.8402], ["O", 0.5175, 0.4477, 0.7492], ["Sn", 0.9386, 0.7482, 0.5059], ["O", 0.1624, 0.6553, 0.7293], ["O", 0.8552, 0.2101, 0.2324], ["O", 0.2896, 0.4585, 0.808], ["Sn", 0.0212, 0.4761, 0.4677], ["O", 0.3922, 0.7213, 0.794], ["O", 0.8428, 0.1147, 0.7215], ["O", 0.662, 0.8289, 0.3625], ["O", 0.108, 0.9309, 0.6698], ["O", 0.1604, 0.8258, 0.3464], ["Sn", 0.4867, 0.6034, 0.7697], ["Sn", 0.887, 0.3834, 0.2827], ["O", 0.9371, 0.888, 0.7446], ["O", 0.7501, 0.9933, 0.8236], ["O", 0.0242, 0.4841, 0.5488], ["Sn", 0.9814, 0.6973, 0.3768], ["O", 0.1177, 0.2197, 0.3384], ["O", 0.9962, 0.9079, 0.5636], ["Sn", 0.8819, 0.9977, 0.5898], ["Sn", 0.0769, 0.3247, 0.5874], ["Sn", 0.1884, 0.5731, 0.7964], ["O", 0.8272, 0.5888, 0.5591], ["O", 0.365, 0.0106, 0.5905], ["O", 0.3831, 0.7858, 0.3996], ["O", 0.8678, 0.293, 0.8611], ["Sn", 0.0092, 0.0718, 0.7044], ["O", 0.7053, 0.9316, 0.4613], ["O", 0.2572, 0.3587, 0.4278], ["O", 0.2847, 0.5495, 0.601], ["Sn", 0.3722, 0.4102, 0.4945], ["O", 0.4516, 0.7796, 0.547], ["O", 0.7359, 0.2839, 0.7756], ["O", 0.8753, 0.7939, 0.3594], ["O", 0.728, 0.4693, 0.8642], ["O", 0.0089, 0.8756, 0.4441], ["O", 0.5451, 0.9897, 0.7516], ["O", 0.0886, 0.4493, 0.2873], ["O", 0.1783, 0.8829, 0.7754], ["O", 0.1538, 0.7026, 0.2091], ["O", 0.501, 0.2674, 0.9132], ["Sn", 0.2391, 0.6067, 0.6697], ["O", 0.3593, 0.0175, 0.2834], ["O", 0.0335, 0.4278, 0.6452], ["O", 0.5687, 0.5509, 0.6399], ["O", 0.6979, 0.825, 0.5698], ["O", 0.4686, 0.5979, 0.4518], ["O", 0.3853, 0.291, 0.2879], ["O", 0.5117, 0.8292, 0.8947], ["O", 0.2112, 0.1775, 0.8688], ["O", 0.5834, 0.4873, 0.2093], ["Sn", 0.7629, 0.8047, 0.2999], ["O", 0.7008, 0.3521, 0.6072], ["O", 0.3857, 0.7552, 0.2871], ["Sn", 0.1622, 0.9018, 0.6006], ["Sn", 0.5291, 0.162, 0.7674], ["Sn", 0.2306, 0.6065, 0.2486], ["O", 0.6236, 0.668, 0.8293], ["Sn", 0.798, 0.8345, 0.8029], ["Sn", 0.7597, 0.5529, 0.2501], ["Sn", 0.324, 0.5866, 0.4022], ["O", 0.5098, 0.3497, 0.5104], ["O", 0.7516, 0.7151, 0.4766], ["Sn", 0.8699, 0.194, 0.7919], ["Sn", 0.5146, 0.6864, 0.6081], ["O", 0.3401, 0.5169, 0.7055], ["Sn", 0.8658, 0.4642, 0.8168], ["O", 0.8975, 0.1679, 0.5597], ["O", 0.4861, 0.2091, 0.6996], ["O", 0.3691, 0.5032, 0.3386], ["O", 0.8448, 0.2462, 0.3409], ["O", 0.9104, 0.6485, 0.7834], ["Sn", 0.2349, 0.2531, 0.7989], ["Sn", 0.6527, 0.9497, 0.6944], ["O", 0.5132, 0.5717, 0.5454], ["Sn", 0.0142, 0.275, 0.385], ["Sn", 0.7176, 0.031, 0.3473], ["Sn", 0.353, 0.8662, 0.3376], ["Sn", 0.4539, 0.4885, 0.2624], ["O", 0.674, 0.3242, 0.2765], ["Sn", 0.0757, 0.8057, 0.8397], ["O", 0.0613, 0.1582, 0.6326], ["O", 0.4331, 0.2891, 0.6158], ["Sn", 0.8298, 0.8782, 0.422], ["O", 0.2309, 0.9119, 0.8892], ["O", 0.3351, 0.5247, 0.2172], ["O", 0.8872, 0.063, 0.3879], ["O", 0.0277, 0.1499, 0.7853], ["O", 0.0751, 0.615, 0.848], ["Sn", 0.4172, 0.3661, 0.6847], ["Sn", 0.0331, 0.766, 0.7217], ["O", 0.8582, 0.7635, 0.2446], ["O", 0.6439, 0.7995, 0.7447], ["O", 0.1988, 0.3196, 0.534], ["O", 0.4649, 0.779, 0.6626], ["O", 0.9136, 0.625, 0.669], ["O", 0.8884, 0.4946, 0.2203], ["H", 0.8099, 0.2037, 0.2001], ["H", 0.8211, 0.1102, 0.2472], ["H", 0.0507, 0.6377, 0.2102], ["H", 0.268, 0.0051, 0.2753], ["H", 0.5394, 0.7583, 0.8924], ["H", 0.7874, 0.2381, 0.8829], ["H", 0.5795, 0.3335, 0.8913], ["H", 0.7012, 0.5377, 0.8529]]}, "structure_after_r2scan": {"lattice_angstrom": [[10.97, 0.0, 0.0], [-5.485, 9.5, 0.0], [0.0, 0.0, 26.232]], "sites_fractional": [["W", 0.2345, 0.6935, 0.0576], ["S", 0.9003, 0.3572, 0.9984], ["S", 0.9033, 0.3615, 0.1177], ["W", 0.4025, 0.0266, 0.059], ["S", 0.0683, 0.693, 0.997], ["S", 0.0669, 0.6934, 0.1164], ["W", 0.2351, 0.1938, 0.0581], ["S", 0.9008, 0.8597, 0.9974], ["S", 0.9026, 0.8599, 0.1172], ["W", 0.4013, 0.5265, 0.059], ["S", 0.0683, 0.1929, 0.998], ["S", 0.0678, 0.1926, 0.1179], ["W", 0.5676, 0.8589, 0.0585], ["S", 0.2355, 0.5263, 0.9983], ["S", 0.233, 0.527, 0.1178], ["W", 0.5677, 0.3593, 0.0591], ["S", 0.2378, 0.0288, 0.9984], ["S", 0.2333, 0.0254, 0.1177], ["W", 0.7354, 0.6935, 0.0578], ["S", 0.4023, 0.3616, 0.9992], ["S", 0.3997, 0.3586, 0.1183], ["W", 0.9016, 0.0259, 0.0578], ["S", 0.5672, 0.6925, 0.9987], ["S", 0.5694, 0.6929, 0.1183], ["W", 0.7353, 0.192, 0.0595], ["S", 0.4022, 0.8611, 0.9987], ["S", 0.4005, 0.8581, 0.1184], ["W", 0.902, 0.5265, 0.0571], ["S", 0.571, 0.193, 0.0005], ["S", 0.5685, 0.1931, 0.1195], ["W", 0.068, 0.8599, 0.0569], ["S", 0.7328, 0.5248, 0.9981], ["S", 0.7384, 0.5279, 0.1171], ["W", 0.0682, 0.3592, 0.0579], ["S", 0.7338, 0.0259, 0.9987], ["S", 0.7353, 0.0244, 0.1186], ["Sn", 0.5732, 0.4377, 0.5718], ["O", 0.1348, 0.4865, 0.3932], ["O", 0.6418, 0.5938, 0.2959], ["O", 0.5665, 0.062, 0.3468], ["O", 0.1068, 0.7728, 0.5341], ["O", 0.935, 0.2792, 0.4521], ["O", 0.9709, 0.3836, 0.7768], ["Sn", 0.3029, 0.2727, 0.3579], ["Sn", 0.8821, 0.4852, 0.6098], ["O", 0.198, 0.201, 0.7185], ["Sn", 0.4975, 0.1423, 0.6287], ["Sn", 0.504, 0.8838, 0.824], ["Sn", 0.5634, 0.7419, 0.4951], ["O", 0.7833, 0.9087, 0.6567], ["O", 0.2194, 0.5871, 0.4871], ["O", 0.3657, 0.1853, 0.8021], ["O", 0.6127, 0.0568, 0.6414], ["O", 0.9481, 0.6044, 0.4502], ["O", 0.4317, 0.2045, 0.3765], ["Sn", 0.5205, 0.2087, 0.3106], ["Sn", 0.2249, 0.6779, 0.5516], ["O", 0.1601, 0.7109, 0.6213], ["O", 0.9386, 0.5703, 0.3375], ["O", 0.7832, 0.9893, 0.2762], ["Sn", 0.3173, 0.0864, 0.8736], ["O", 0.8935, 0.8195, 0.8559], ["O", 0.4696, 0.042, 0.8386], ["O", 0.4957, 0.4324, 0.7451], ["Sn", 0.9105, 0.7286, 0.5059], ["O", 0.1332, 0.6337, 0.7278], ["O", 0.828, 0.2266, 0.2368], ["O", 0.259, 0.4331, 0.8055], ["Sn", 0.0242, 0.4768, 0.465], ["O", 0.3607, 0.6972, 0.7923], ["O", 0.8137, 0.0935, 0.7193], ["O", 0.6564, 0.8283, 0.3569], ["O", 0.077, 0.913, 0.6691], ["O", 0.185, 0.8791, 0.3604], ["Sn", 0.4571, 0.5812, 0.7682], ["Sn", 0.9094, 0.4102, 0.2921], ["O", 0.9041, 0.8637, 0.742], ["O", 0.7203, 0.9713, 0.8213], ["O", 0.9962, 0.4671, 0.5481], ["Sn", 0.0019, 0.7292, 0.3841], ["O", 0.1144, 0.2088, 0.3338], ["O", 0.9692, 0.8935, 0.5615], ["Sn", 0.8522, 0.9808, 0.5871], ["Sn", 0.0461, 0.3094, 0.5842], ["Sn", 0.1575, 0.548, 0.7944], ["O", 0.7951, 0.57, 0.5575], ["O", 0.3364, 0.9955, 0.5902], ["O", 0.3832, 0.795, 0.4097], ["O", 0.8463, 0.2718, 0.8591], ["Sn", 0.9794, 0.0485, 0.7017], ["O", 0.6825, 0.9136, 0.4581], ["O", 0.2299, 0.2946, 0.427], ["O", 0.2634, 0.5399, 0.5998], ["Sn", 0.3407, 0.3953, 0.49], ["O", 0.4355, 0.7764, 0.5465], ["O", 0.704, 0.2589, 0.7752], ["O", 0.8743, 0.7947, 0.356], ["O", 0.7, 0.4391, 0.865], ["O", 0.9877, 0.8589, 0.4437], ["O", 0.5156, 0.968, 0.7502], ["O", 0.1019, 0.4455, 0.2793], ["O", 0.146, 0.8607, 0.7739], ["O", 0.194, 0.7607, 0.2266], ["O", 0.4602, 0.2347, 0.9155], ["Sn", 0.2142, 0.5902, 0.6684], ["O", 0.3876, 0.0117, 0.2809], ["O", 0.0078, 0.4118, 0.6435], ["O", 0.5407, 0.5342, 0.6353], ["O", 0.6757, 0.8047, 0.5649], ["O", 0.4396, 0.5784, 0.4441], ["O", 0.3871, 0.2783, 0.2843], ["O", 0.4839, 0.8034, 0.8924], ["O", 0.1733, 0.1464, 0.8667], ["O", 0.5708, 0.4614, 0.2066], ["Sn", 0.769, 0.8057, 0.2948], ["O", 0.6711, 0.3335, 0.6049], ["O", 0.3614, 0.7282, 0.3116], ["Sn", 0.1336, 0.8881, 0.6002], ["Sn", 0.4969, 0.1386, 0.7671], ["Sn", 0.2419, 0.6219, 0.251], ["O", 0.5929, 0.6443, 0.8275], ["Sn", 0.7665, 0.812, 0.8009], ["Sn", 0.758, 0.5531, 0.2385], ["Sn", 0.3453, 0.6113, 0.3826], ["O", 0.478, 0.3338, 0.5081], ["O", 0.7275, 0.6976, 0.4725], ["Sn", 0.8407, 0.171, 0.79], ["Sn", 0.4921, 0.674, 0.6045], ["O", 0.3112, 0.4952, 0.7034], ["Sn", 0.8361, 0.4393, 0.8158], ["O", 0.8667, 0.1507, 0.5573], ["O", 0.4571, 0.1876, 0.6988], ["O", 0.3784, 0.4812, 0.3374], ["O", 0.8683, 0.2552, 0.3432], ["O", 0.8781, 0.621, 0.7807], ["Sn", 0.2027, 0.2271, 0.7977], ["Sn", 0.6236, 0.9297, 0.6931], ["O", 0.4814, 0.5572, 0.5402], ["Sn", 0.0327, 0.266, 0.39], ["Sn", 0.738, 0.0423, 0.3434], ["Sn", 0.3657, 0.8921, 0.3493], ["Sn", 0.4539, 0.4781, 0.2618], ["O", 0.6985, 0.3599, 0.2864], ["Sn", 0.044, 0.7805, 0.8383], ["O", 0.0305, 0.1406, 0.6305], ["O", 0.4043, 0.2706, 0.6147], ["Sn", 0.8056, 0.8599, 0.4185], ["O", 0.1965, 0.8848, 0.8879], ["O", 0.3768, 0.5745, 0.2223], ["O", 0.888, 0.0562, 0.3914], ["O", 0.9969, 0.1253, 0.7828], ["O", 0.0452, 0.5907, 0.8458], ["Sn", 0.3866, 0.3466, 0.683], ["Sn", 0.0014, 0.7432, 0.7203], ["O", 0.8579, 0.7637, 0.2372], ["O", 0.6136, 0.7774, 0.743], ["O", 0.1747, 0.3051, 0.5338], ["O", 0.4409, 0.7598, 0.6614], ["O", 0.8889, 0.6092, 0.6647], ["O", 0.9163, 0.5213, 0.2283], ["H", 0.8508, 0.2556, 0.2015], ["H", 0.8337, 0.1401, 0.2431], ["H", 0.0917, 0.7063, 0.2214], ["H", 0.3017, 0.9907, 0.2631], ["H", 0.5099, 0.7311, 0.8897], ["H", 0.7747, 0.2192, 0.8844], ["H", 0.5462, 0.2966, 0.8962], ["H", 0.6742, 0.5099, 0.8563]]}, "definitions": "The barrier for holes is the channel's valence edge less the insulator's, and that for electrons is the insulator's conduction edge less the channel's. By our own rule, the glass's valence edge passes over one filled level for every 20 anions, which in oxides usually puts it 0.2 to 0.7 eV under the highest, and with nitrogen can put it further. Its conduction edge passes over up to as many empty levels that are spread over fewer than ten atoms.", "run_times": ["r²SCAN and HSE06 on the channel in our DFT code, 2 runs (3 to 12 atoms): 22 to 28 s each on 16 vCPUs (AMD EPYC, Intel Xeon).", "melt, quench and vibrations of the glass with PET-MAD, 6 runs (111 atoms): 838 to 2,584 s each on 4 vCPUs (AMD EPYC, Intel Xeon).", "r²SCAN relaxation of the glass in our DFT code, 6 runs (111 atoms): 96 to 337 s each on 16 vCPUs (AMD EPYC).", "levels of the glass in our DFT code, once with HSE06 and twice with dielectric-dependent PBE0, 6 runs (111 atoms): 281 to 1,157 s each on 16 vCPUs (AMD EPYC, Intel Xeon).", "melt and quench of the film with PET-MAD, 16 runs (132 atoms): 1,699 to 2,839 s each on 4 vCPUs (AMD EPYC).", "relaxation of the sheet on the film with PET-MAD and D3, 16 runs (168 atoms): 513 to 795 s each on 4 vCPUs (AMD EPYC).", "r²SCAN+rVV10 relaxation of the stack in our DFT code, 16 runs (168 atoms): 69 to 155 s each on 16 vCPUs (AMD EPYC, Intel Xeon)."]}